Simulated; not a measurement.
{"material": "amorphous Si₃N₄", "defect": "S in place of Si", "method": "These results are calculated by density functional theory, in the hybrid HSE06 unless a key names another functional. The film is modelled by 6 periodic cells, with no surface, which were chosen from 32 for a low energy, a wide gap and few dangling bonds. First learned NEP potentials quenched them from the melt at about 20 K/ps and a chosen density, with springs against gas molecules, and the learned PET-MAD-S 1.6 annealed those. r²SCAN then aged each by keeping whichever of over 100 local disturbances lowered it, and r²SCAN+rVV10 relaxed it to zero stress. Plain r²SCAN then relaxed its atoms once more. Each site is a random Si atom of a cell. The film only relaxes about the defect, and isn't melted or annealed with it, so an impurity that was there during growth may be bonded otherwise. Our plane-wave PAW DFT code relaxed each charge at fixed volume and spin, first in r²SCAN (500 eV) from distorted starts and from the neighbouring charges' structures, and then in HSE06 (450 eV) from the best of those, at Γ. Spin–orbit coupling and zero-point motion are left out. Charged cells have Kumagai and Oba's correction, and vertical levels that of Gake et al., both in our own code, with the film's dielectric constants from perturbation theory in r²SCAN, at Γ in one to three of its cells.", "known_error": "In our tests, mostly on vacancies, H and main-group guests in oxides and nitrides, a site's thermodynamic level in HSE06 moved by 0.05 eV in VASP at the same structures (root mean square), by 0.2 in a cell four times as large, and by 0.2 with 60% more starts, which moved a mean of six sites by 0.1. Most hardly moved, and a few by 1 eV or more. Those starts moved HSE06's vertical levels by 0.4 eV, and formation energies in both HSE06 and r²SCAN by 0.2, apart from two sites in Si₃N₄. Where we compared them, HSE06's gaps of such cells lay from about 1.5 eV under measured ones (SiO₂ and AlN) to about 1 over (Nb₂O₅), so whether a level near an edge is in a real film's gap isn't settled.", "check_against_measurements": "We found no measured level of an identified defect in an amorphous nitride. In HSE06, eleven vertical levels in amorphous oxides were 0.9 eV from measured absorption, photoemission and detrapping energies (root mean square), which misses our bar of 0.6, though an absorption also has the attraction that these leave out. The error in a change was 1.2 eV, against 2.1 for predicting none. HSE06's thermodynamic levels in two silicate glasses failed against redox potentials in melts: under 80% of pairs were in order, and changes were worse than predicting none. A melt compensates each charge and these cells don't, and the errors follow the defect's charge, by about 1 eV for each unit.", "definitions": "A level is the Fermi level at which two relaxed charges are equal in energy, whatever barrier lies between them. A vertical level keeps the atoms of its first charge, and has no attraction between electron and hole. Each method's edges are its own highest filled and lowest empty levels of the same cell with nothing added. They can be tail states, and they and the film's own traps can lie on the miscoordinated atoms that a fast quench leaves. U is the level at which a charge gains an electron less that at which it loses one. It is given only at sites where every carrier is on or beside the defect, and the spin on the S changes in both steps with no bond between anions made or broken, so its mean needn't be the difference of the mean levels. A carrier counts as spread if under about half of it lies in a sphere of 15 atoms' volume. So small a cell can't hold a shallow, hydrogen-like state. A state with no unpaired electron is spin-restricted. Each method has its own state of each charge, which is the lowest that it found, except that one with a spread carrier has to be 0.7 eV lower to count, and one with a carrier trapped elsewhere 0.5 eV. Charges that weren't tried can be lower, as the film itself can trap further carriers. A bond is any contact within 0.45 Å of the covalent radii's sum that no third atom bridges at over 80°. Formation energies have the Fermi level at the method's own valence edge, and exchange atoms with orthorhombic S₈ and Si. They leave out what the glass itself gained, where undoing the defect shows a gain. If the S held all the change, its formal valence would be the charge plus 4. An atom's spin or share is that in its Voronoi cell.", "charges_tried": ["+2", "+1", "0", "−1"], "site": "6 of 6", "place_angstrom": [5.49, 0.96, 3.66], "bonds_of_the_Si_that_was_there_in_r2scan": "N at 1.66, N at 1.70, N at 1.73, N at 1.75 Å", "the_host_cells_atoms_by_number_of_bonds_in_r2scan": {"N": {"2": 1, "3": 60, "4": 3}, "Si": {"4": 46, "5": 2}}, "structure_before_relaxing_made_from_the_r2scan_host": {"lattice_angstrom": [[10.866, -0.088, 0.295], [-0.088, 10.494, 0.04], [0.295, 0.04, 10.724]], "positions_angstrom": {"N1": [0.56, 8.47, 8.02], "N2": [6.77, 1.31, 4.65], "N3": [5.46, 4.02, 6.15], "N4": [11.08, 0.32, 6.67], "N5": [6.6, 5.44, 7.87], "N6": [0.58, 2.93, 6.94], "N7": [1.44, 10.17, 0.39], "N8": [7.88, 6.0, 10.3], "N9": [8.5, 2.17, 2.71], "N10": [9.16, 0.1, 4.57], "N11": [7.4, 5.54, 5.11], "N12": [8.8, 4.0, 6.97], "N13": [10.14, 1.67, 0.5], "N14": [2.56, 9.46, 6.2], "N15": [0.53, 8.18, 5.36], "N16": [10.78, 8.97, 2.85], "N17": [2.85, 3.93, 5.92], "N18": [7.27, 5.29, 2.46], "N19": [3.77, 9.6, 8.88], "N20": [6.74, 8.08, 8.52], "N21": [9.9, 2.83, 4.82], "N22": [2.49, 5.02, 10.79], "N23": [3.82, 8.86, 0.98], "N24": [2.73, 0.16, 2.77], "N25": [8.17, 10.1, 2.03], "N26": [4.64, 6.51, 2.17], "N27": [5.17, 9.72, 3.69], "N28": [9.37, 2.07, 8.68], "N29": [5.74, 4.02, 1.01], "N30": [5.74, 1.39, 2.04], "N31": [5.2, 10.49, 7.02], "N32": [3.22, 2.82, 1.86], "N33": [2.08, 2.42, 10.16], "N34": [2.97, 1.57, 7.5], "N35": [4.16, 4.04, 8.75], "N36": [0.48, 3.46, 2.01], "N37": [10.99, 0.88, 2.86], "N38": [0.36, 0.39, 8.91], "N39": [8.87, 3.8, 0.54], "N40": [10.94, 6.4, 10.22], "N41": [3.0, 8.14, 3.52], "N42": [2.31, 6.0, 8.01], "N43": [2.71, 6.46, 5.18], "N44": [4.73, 4.79, 3.91], "N45": [5.19, 7.09, 4.96], "N46": [8.89, 6.88, 6.83], "N47": [2.33, 7.55, 10.11], "N48": [9.02, 7.32, 1.6], "N49": [9.65, 6.61, 4.09], "N50": [7.03, 9.1, 5.88], "N51": [7.68, 1.71, 10.8], "N52": [6.64, 2.66, 8.36], "N53": [9.05, 9.47, 7.54], "N54": [0.88, 6.53, 1.98], "N55": [0.31, 5.39, 5.89], "N56": [9.08, 8.6, 9.98], "N57": [6.46, 8.27, 0.68], "N58": [6.57, 10.36, 9.38], "N59": [4.82, 1.87, 10.21], "N60": [4.96, 6.52, 9.99], "N61": [7.26, 7.85, 3.43], "N62": [4.25, 1.96, 4.33], "N63": [1.7, 2.18, 4.42], "N64": [8.2, 1.24, 6.52], "Si65": [0.89, 9.34, 6.56], "Si66": [2.95, 9.13, 10.43], "Si67": [10.32, 6.74, 5.67], "Si68": [1.88, 3.47, 0.88], "Si69": [6.73, 0.32, 6.06], "Si70": [2.07, 5.41, 6.33], "Si71": [3.76, 9.37, 2.68], "Si72": [5.75, 5.49, 5.22], "Si73": [10.85, 1.45, 8.01], "Si74": [4.27, 3.53, 5.05], "Si75": [6.41, 1.53, 9.67], "Si76": [9.79, 2.87, 1.7], "Si77": [5.62, 3.99, 7.84], "Si78": [1.17, 6.35, 0.41], "Si79": [3.48, 2.45, 9.13], "Si80": [1.11, 10.22, 2.11], "Si81": [9.62, 10.22, 3.07], "Si82": [3.46, 5.54, 9.41], "Si83": [9.39, 6.96, 10.65], "Si84": [1.24, 7.14, 8.8], "Si85": [5.44, 9.52, 8.44], "Si86": [6.53, 6.42, 9.26], "Si87": [8.01, 6.3, 3.68], "Si88": [8.48, 1.75, 4.43], "Si89": [5.54, 5.07, 2.37], "Si90": [2.92, 1.78, 3.28], "Si91": [7.44, 4.7, 0.83], "Si92": [7.69, 8.43, 1.91], "Si93": [6.12, 8.46, 4.52], "Si94": [4.84, 7.47, 0.77], "Si95": [11.19, 2.34, 3.77], "Si96": [7.95, 5.44, 6.74], "Si97": [9.18, 2.37, 10.31], "Si98": [10.43, 7.3, 2.68], "Si99": [4.79, 2.54, 1.08], "Si100": [10.35, 3.78, 6.24], "Si101": [3.87, 6.66, 3.83], "Si102": [8.17, 2.56, 7.61], "Si103": [7.41, 8.99, 9.97], "Si104": [7.93, 8.29, 7.11], "Si105": [7.45, 1.14, 1.7], "Si106": [10.16, 9.35, 8.9], "Si107": [2.25, 8.09, 5.03], "Si108": [3.48, 10.44, 7.3], "Si109": [2.04, 2.47, 6.17], "Si110": [0.99, 1.05, 10.33], "Si111": [9.46, 0.06, 6.2], "S112": [5.49, 0.96, 3.66]}}, "gap_in_hse06_ev": 3.91, "gap_in_r2scan_ev": 3.02, "levels": [{"charges": "+2/+1", "above_valence_edge_in_hse06_ev": 1.6, "below_conduction_edge_in_hse06_ev": 2.31, "above_valence_edge_in_r2scan_ev": 0.89}, {"charges": "+1/0", "above_valence_edge_in_hse06_ev": 0.06, "below_conduction_edge_in_hse06_ev": 3.85, "above_valence_edge_in_r2scan_ev": -0.52}, {"charges": "0/−1", "above_valence_edge_in_hse06_ev": 3.11, "below_conduction_edge_in_hse06_ev": 0.8, "above_valence_edge_in_r2scan_ev": 2.18}, {"charges": "+2/0", "above_valence_edge_in_hse06_ev": 0.83, "below_conduction_edge_in_hse06_ev": 3.08, "above_valence_edge_in_r2scan_ev": 0.18}], "vertical_levels": [{"from_charge": "+2", "to_charge": "+1", "above_valence_edge_in_hse06_ev": 3.15, "below_conduction_edge_in_hse06_ev": 0.76}, {"from_charge": "+1", "to_charge": "+2", "above_valence_edge_in_hse06_ev": -0.53, "below_conduction_edge_in_hse06_ev": 4.44, "notes_on_hse06": ["Here it lies within the valence band."]}, {"from_charge": "+1", "to_charge": "0", "above_valence_edge_in_hse06_ev": 2.4, "below_conduction_edge_in_hse06_ev": 1.51}, {"from_charge": "−1", "to_charge": "0", "above_valence_edge_in_hse06_ev": 0.43, "below_conduction_edge_in_hse06_ev": 3.48}], "u_by_charge_in_hse06_ev": {"+1": -1.54, "0": 3.05}, "states_in_hse06": [{"charge": "+2", "unpaired_electrons": 0, "lowest_of_the_charges_tried_at_fermi_levels": "below 0.83 eV", "formation_energy_in_r2scan_ev": 5.56, "correction_included_in_hse06_ev": 0.85, "bonds_of_the_added_S": "N at 1.53, N at 1.56, N at 1.60, N at 1.61 Å", "unpaired_electrons_tried_in_either_method": [0], "starts": {"HSE06": 1, "r²SCAN": 13}, "largest_force_ev_per_angstrom": 0.041, "relaxed_positions_of_atoms_that_moved_over_0.15_angstrom": {"N62": [4.33, 1.87, 4.23], "N64": [8.15, 1.33, 6.39]}}, {"charge": "+1", "unpaired_electrons": 1, "carriers": "on or beside the defect", "formation_energy_in_r2scan_ev": 6.44, "correction_included_in_hse06_ev": 0.23, "bonds_of_the_added_S": "N at 1.57, N at 1.59, N at 1.65, N at 1.97 Å", "atoms_with_most_spin": [{"atom": "S112", "spin": 0.33}, {"atom": "N62", "spin": 0.29, "from_the_added_atom_angstrom": 2.0, "bonds": "Si at 1.70, Si at 1.70, S at 1.97 Å"}, {"atom": "N27", "spin": 0.16, "from_the_added_atom_angstrom": 1.7, "bonds": "S at 1.65, Si at 1.82, Si at 1.83 Å"}], "other_minima": [{"uncorrected_energy_over_this_in_hse06_ev": -0.4, "unpaired_electrons": 1, "carriers": "some trapped elsewhere in the film"}], "unpaired_electrons_tried_in_either_method": [1], "starts": {"HSE06": 2, "r²SCAN": 18}, "largest_force_ev_per_angstrom": 0.012, "relaxed_positions_of_atoms_that_moved_over_0.15_angstrom": {"N2": [6.65, 1.12, 4.51], "N27": [5.28, 9.65, 3.53], "N64": [8.1, 1.32, 6.35], "S112": [5.46, 0.81, 3.53]}}, {"charge": "0", "unpaired_electrons": 0, "carriers": "on or beside the defect", "lowest_of_the_charges_tried_at_fermi_levels": "above 0.83 eV and below 3.11 eV", "formation_energy_in_r2scan_ev": 5.92, "bonds_of_the_added_S": "N at 1.57, N at 1.64, N at 1.65 Å", "other_minima": [{"uncorrected_energy_over_this_in_hse06_ev": 0.25, "unpaired_electrons": 0}], "unpaired_electrons_tried_in_either_method": [0, 2], "starts": {"HSE06": 2, "r²SCAN": 21}, "largest_force_ev_per_angstrom": 0.026, "relaxed_positions_of_atoms_that_moved_over_0.15_angstrom": {"N2": [6.78, 1.44, 4.56], "N27": [5.29, 9.6, 3.62], "N30": [5.73, 1.51, 2.15], "N62": [4.36, 2.14, 4.31], "Si69": [6.61, 0.26, 5.87], "Si71": [3.89, 9.39, 2.74], "Si74": [4.15, 3.71, 5.09], "S112": [5.84, 2.27, 3.6]}}, {"charge": "−1", "unpaired_electrons": 1, "carriers": "on or beside the defect", "lowest_of_the_charges_tried_at_fermi_levels": "above 3.11 eV", "formation_energy_in_r2scan_ev": 8.1, "correction_included_in_hse06_ev": 0.17, "bonds_of_the_added_S": "N at 1.55, N at 1.66, Si at 2.24 Å", "atoms_with_most_spin": [{"atom": "S112", "spin": 0.27}, {"atom": "N2", "spin": 0.23, "from_the_added_atom_angstrom": 1.5, "bonds": "S at 1.55, Si at 1.72 Å"}, {"atom": "N30", "spin": 0.2, "from_the_added_atom_angstrom": 2.3, "bonds": "Si at 1.70, Si at 1.70 Å"}], "other_minima": [{"uncorrected_energy_over_this_in_hse06_ev": 0.16, "unpaired_electrons": 1}], "unpaired_electrons_tried_in_either_method": [1], "starts": {"HSE06": 2, "r²SCAN": 30}, "largest_force_ev_per_angstrom": 0.035, "relaxed_positions_of_atoms_that_moved_over_0.15_angstrom": {"N2": [6.98, 2.6, 4.51], "N3": [5.39, 4.15, 6.21], "N4": [10.88, 0.3, 6.55], "N9": [8.62, 2.17, 2.51], "N10": [8.93, 0.35, 4.48], "N21": [10.04, 2.94, 4.73], "N27": [5.25, 9.57, 3.63], "N31": [5.07, 10.31, 7.05], "N62": [4.44, 2.01, 4.46], "N63": [1.89, 2.2, 4.37], "N64": [7.86, 1.09, 6.59], "Si69": [6.5, 0.16, 6.06], "Si76": [9.89, 2.87, 1.55], "Si88": [8.6, 2.09, 4.21], "Si90": [3.15, 1.73, 3.26], "Si95": [11.35, 2.38, 3.72], "Si102": [8.06, 2.48, 7.53], "Si111": [9.2, 0.06, 6.14], "S112": [5.99, 1.44, 4.29]}}]}